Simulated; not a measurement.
{"formula": "Pt2Zn3Ge2", "space_group": "P6_3/mmc", "property": "plasma frequency and Fermi velocity", "method": {"name": "r²SCAN", "program": "The DFT code and BoltzTraP2 26.3.1", "known_error": "In our tests on 28 metals, its plasma frequencies missed the measured ones by 13% in the median and were mostly too high, most of all in the magnets Fe and FeSn, at 1.7 and 2.6 times the measured."}, "notes": ["BoltzTraP2 interpolated the bands from 8580 irreducible k-points. The sums over the Fermi surface are at 300 K, without spin–orbit coupling. The plasma frequency is Drude's, unscreened. All electrons are taken to have one mean free path λ, which isn't calculated. Correlations that make electrons heavier are left out."], "values": {"plasma_frequency_eV": 5.49, "rms_fermi_velocity_1e5_m_per_s": 8.85, "resistivity_times_mean_free_path_1e-16_ohm_m2": 14.7, "lowest_plasma_frequency_eV": 3.91, "highest_plasma_frequency_eV": 6.13, "resistivity_times_mean_free_path_along_best_axis_1e-16_ohm_m2": 12.0, "resistivity_times_mean_free_path_along_worst_axis_1e-16_ohm_m2": 26.6}, "structure": {"cell": {"a": 4.213, "c": 15.049}, "sites": [["Pt", "2a", 0, 0, 0], ["Pt", "2c", "1/3", "2/3", 0.25], ["Zn", "2d", "1/3", "2/3", 0.75], ["Zn", "4e", 0, 0, 0.1667], ["Ge", "4f", "1/3", "2/3", 0.0694]], "relaxed_in": "r²SCAN", "starting_structure": "a calculated one, made by putting other elements into a structure from the Materials Project or the Crystallography Open Database and relaxing it with the learned potential PET-OMat"}, "ground_state": {"method": "r²SCAN", "program": "dft", "energy_above_hull_meV_per_atom": 53, "magnetic_order": "none"}, "notes_on_the_results": {"notes": ["The plasma frequency is 6.13 eV in the ab plane and 3.91 along c, with a root mean square of 5.49. On their own k-mesh, these sums have 0.24 states per eV and atom at the Fermi level.", "The resistivity times λ is 12.0 × 10⁻¹⁶ Ω m² in the ab plane and 26.6 along c, with a harmonic mean of 14.7."]}, "run_times": {"this_property": ["r²SCAN single point with band energies (14 atoms, 300 k-points, bands at 32 k-points): 20 s on 4 vCPUs (AMD EPYC).", "r²SCAN single point with band energies, 20 runs (14 atoms, 300 k-points): from 10 s (bands at 90 k-points) to 61 s (bands at 1,226 k-points) on 16 vCPUs (AMD EPYC), summing to 12 min.", "BoltzTraP2, band interpolation and Boltzmann transport, 6 runs (14 atoms, 8 bands): from 6 s (32 irreducible k-points) to 1.8 min (3,069 irreducible k-points) on 4 vCPUs (AMD EPYC), summing to 2.9 min.", "BoltzTraP2, band interpolation and Boltzmann transport (14 atoms, 8 bands, 8,580 irreducible k-points): 9.3 min on 32 vCPUs (AMD EPYC).", "Together these used 8.5 vCPU-hours."]}}